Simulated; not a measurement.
{"formula": "Ag2GaAlTe4", "space_group": "I-4", "property": "point defect", "of": {"defect": "Al on Ga's site"}, "method": {"name": "HSE06 supercell at one k-point, with the atoms held where r²SCAN+rVV10 left them after a search in PBEsol, and corrected for its size", "program": "VASP 6.6.1, with our DFT code for the band gap and the permittivities, and pydefect 0.10.1 for the correction", "known_error": "This sort of defect wasn't checked systematically, but donors' levels deeper than 0.1 eV were 0.3 eV from measured ones on average, and anion vacancies' 0.5 eV."}, "notes": ["Charges from +2 to −2 were calculated, in a supercell of 48 atoms whose images lie 11.7 Å apart. There, at one mean-value k-point, away from Γ, VASP relaxed twelve defect structures with PBEsol, and then, with r²SCAN+rVV10, the best at each charge that the defect held. A relaxation stops, often at its first step in the second functional, once it is predicted to gain under 4 meV more in the first or 8 meV in the second, and that gain is counted. One that runs out of steps may have up to 50 meV left. The size correction (after Kumagai and Oba) uses a static permittivity of 10.6 to 10.8 by axis.", "An electron that might trap itself beside it wasn't sought. Only the nearest neighbours are listed, so longer bonds may be left out.", "The remaining notes are on the crystal's structure and ground state.", "r²SCAN+rVV10 puts Cu's and Ag's filled d levels too high, so such a compound's gap is typically 0.6 to 1.1 eV too narrow, and can close.", "With spin–orbit coupling a gap in r²SCAN+rVV10 is usually too narrow, so it needn't be nearer the real one than the gap without."], "values": {"host_band_gap_eV": 1.64, "stable_charges": [0], "transition_levels": []}, "structure": {"cell": {"a": 6.339, "c": 12.021}, "sites": [["Ag", "2a", 0, 0, 0], ["Ag", "2c", 0, 0.5, 0.25], ["Ga", "2b", 0, 0, 0.5], ["Al", "2d", 0, 0.5, 0.75], ["Te", "8g", 0.2305, 0.25, 0.6254]], "relaxed_in": "r²SCAN+rVV10", "starting_structure": "a calculated one from the Open Quantum Materials Database"}, "ground_state": {"method": "r²SCAN+rVV10", "program": "our DFT code", "energy_above_hull_meV_per_atom": 1, "magnetic_order": "none"}, "notes_on_the_results": {"notes": ["VASP then ran HSE06 on one of the defect's structures and on the perfect cell, with the atoms held. Those are the states that were stable in r²SCAN or might become so, and the hybrid hasn't tested any other charge. The valence-band top is the perfect cell's highest level, moved by r²SCAN's step from its k-point to the true top, and the gap of 1.6 eV is HSE06's by our DFT code. These values leave out spin–orbit coupling, which narrows the ground state's gap by 0.17 eV.", "The defect is neutral at every Fermi level, with no level found in the gap. No positive state was found to be stable in the gap. No negative state was found to be stable in the gap.", "Counting from the valence-band top, the study from r²SCAN+rVV10's energies, in the same gap, has no level in the gap.", "At a charge of 0, it has 4 Te at 2.62 Å, where Ga had 4 Te at 2.63 Å."]}, "run_times": {"this_property": ["Our DFT code, r²SCAN single point, 2 runs (8 atoms): 11 s (36 k-points) and 14 s (144 k-points) on 4 vCPUs.", "Our DFT code, r²SCAN single point with band energies, 3 runs (8 atoms): from 9 s (75 k-points, bands at 4 k-points) to 19 s (36 k-points, bands at 62 k-points) on 4 vCPUs (AMD EPYC), summing to 39 s.", "Our DFT code, HSE06 single point with band energies (8 atoms, 75 k-points, bands at 4 k-points): 2.1 min on 16 vCPUs (AMD EPYC).", "Our DFT code, r²SCAN DFPT Γ-point phonons, permittivity and Born charges with their ground state (8 atoms, 5×5×5 k-mesh, 7×7×7 k-mesh for the density and further k-points of its own for the field's response): 86 s on 16 vCPUs (AMD EPYC).", "pydefect, finite-size charge corrections, 11 runs: 2 s each on 4 vCPUs (Intel Xeon), summing to 22 s.", "Its runs, timed or not, include those on the perfect crystal, and the semilocal search for the defect's structures."]}}